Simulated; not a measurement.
{"series": "The size of Y on a site of Ni in metals", "what_changes": "the host", "about": "These values are gathered from the members' own records, and the series may have further members that aren't given here. A pair of members is compared in the methods that have both. The methods disagree on it if two put it in opposite orders, each by more than any stated margin, and it's otherwise too close to tell if one is within that margin. Signs are counted likewise. A percentage is null where the mean size is within the margin. Agreement between methods doesn't show that they're right.", "quantities": [{"quantity": "the relaxation volume, in Å³", "methods_and_checks": ["Plane-wave PAW DFT, from supercells' stresses, with each method on its own lattice. On about 4×4×4 k-points the main method (PBEsol, or RPBE in Fe, Co and Ni) missed 63 measured volumes of solutes and vacancies in elemental metals by just over 25% of their mean size on average, with every clear sign right, which narrowly fails a mark that was set beforehand. It was worst in iron and for both vacancies that were checked, whose contractions came out about twice the measured ones. No compound was checked. The series' departures from straight lines depend on the k-mesh, and are unsure."], "members": [{"member": "B2 NiAl", "PBEsol": 20.7, "r²SCAN": 21.7, "RPBE": 22.6}, {"member": "fluorite-type NiSi2", "PBEsol": 20.6, "r²SCAN": 23.4, "RPBE": 23.4}, {"member": "orthorhombic NiSi", "PBEsol": 21.8, "r²SCAN": 22.6, "RPBE": 23.1}], "agreement": {"margin": 0.7, "all methods": {"on_each_member's_sign": {"agree": 3, "disagree": 0}, "on_each_pair's_order": {"agree": 0, "disagree": 1, "too_close_to_tell": 2}}, "r²SCAN against PBEsol": {"on_each_member's_sign": {"agree": 3, "disagree": 0}, "on_each_pair's_order": {"agree": 1, "disagree": 1, "too_close_to_tell": 1}, "mean_difference": 1.53, "mean_absolute_difference_as_percent_of_the_mean_size": 7.3, "mean_absolute_difference_in_changes_between_members_as_percent_of_their_mean_size": 166.7}, "RPBE against PBEsol": {"on_each_member's_sign": {"agree": 3, "disagree": 0}, "on_each_pair's_order": {"agree": 0, "disagree": 0, "too_close_to_tell": 3}, "mean_difference": 2.0, "mean_absolute_difference_as_percent_of_the_mean_size": 9.5, "mean_absolute_difference_in_changes_between_members_as_percent_of_their_mean_size": 125.0}}}]}